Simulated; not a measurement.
{"material": "AlN with B on 4.17% of the cation sites, as a (0001) film at +2% biaxial strain", "wanted": "its permittivity, stiffness and piezoelectric constants", "series": ["AlN with 2 B on cation sites, in a cell of 48 formula units, as a film: the strain changes", "AlN with n B on cation sites, in a cell of 48 formula units, as a film at +2% strain: the number n changes"], "method": "Plane-wave PAW DFT in our DFT code, at 0 K, in a neutral periodic cell of 48 formula units, Al46B2N48, with a smooth cutoff centred at 570 eV (510 in HSE06). Structures were searched with the learned potential PET-MAD, and relaxed on the forces of r²SCAN+rVV10. The cations are in one fixed quasi-random arrangement. The film is a bulk cell with no surfaces, whose plane is held at this strain from the same composition's stress-free wurtzite phase (positive is tensile). Its height is free. Values in r²SCAN, PBEsol and LDA are each relaxed again in that functional, on its own lattice. Gaps are between the last filled and the first empty level on four k-points that include Γ, after a search for lower electronic states, and HSE06's are on the r²SCAN+rVV10 structures. Optical permittivities and Born charges are by perturbation theory, on k-points that our DFT code refines. The ions' harmonic response, the stiffness and the Berry phases are by finite differences on the k-point (¼, ¼, ¼).", "definitions": "Permittivities are relative and at fixed strain, stiffnesses are at fixed field, and piezoelectric constants are the proper ones. All are those of one domain, with no part from moving walls, hopping defects or a change of phase. Axis 3 is c, from a cation to the anion that it bonds along c, and the tensors are averaged about it. d33f = e33/C33 and e31f = e31 − e33·C13/C33 are a clamped film's, kt² = e33²/(e33² + ε₀·ε33·C33), and the sound speed is the longitudinal one at open circuit. Stiffnesses are the slopes of the stress in the strained state, and C13 is that of σ3. The effective polar frequency is that at which one vibration with all the Born charges' strength would give the ions' part of the permittivity. The shifts are means along axis 3, for a field or a strain along it, and linearity is tested only there. Coordinations are Hoppe's effective ones.", "known_errors": ["Mean errors of r²SCAN+rVV10 against measurements at room temperature, with marks that were set beforehand: undoped wurtzites' stiffness, 5% on 15 values (mark 10%); undoped wurtzites' piezoelectric constants, 17% on 6 values (mark 20%); undoped wurtzites' static permittivity, 8% on 5 values (mark 15%); AlScN's stiffness, 5% on 14 values (mark 10%) and 8% on 6 changes with doping (mark 50%); AlScN's piezoelectric constants e, 10% on 11 values (mark 20%) and 22% on 2 changes with doping (mark 50%); AlScN's piezoelectric constants d, 13% on 7 values (mark 30%); d33 in wurtzite alloys other than AlScN, 57% on 4 values (mark 30%), which misses; their gain in d33, 37% on 6 changes with doping (mark 50%); AlN alloys' coupling, 36% on 7 values (mark 30%) and 65% on 2 changes with doping (mark 50%), which misses; AlN alloys' sound speed, 6% on 5 values (mark 7%) and 20% on 3 changes with doping (mark 50%); AlN alloys' static permittivity, 19% on 8 values (mark 20%); wurtzites' optical permittivity, 12% on 11 values (mark 10%) and 37% on 5 changes with doping (mark 50%), which misses.", "For AlN and its alloys alone, the sizes were off by these amounts: static permittivity −35 to +15% (9 values); constants e −13 to +24% (14 values); constants d −22 to +28% (9 values); coupling −4 to +94% (7 values); stiffness −16 to +14% (19 values); optical permittivity −6 to −3% (3 values).", "Most alloys' measured values are films' or resonators', and laboratories differ by up to about half, so that error may not all be the method's. Strained films, GaN's piezoelectric constants and hosts other than AlN, GaN and ZnO weren't checked against measurements.", "Against denser k-meshes, in three alloys, the semilocal permittivities, stiffnesses and e33 moved by 0.2% at most, and the shears' e by under 2%.", "In 8 polar cells VASP, along our DFT code's patterns of shifts, differed on average by 12.6% in the ions' part of ε33, 1.2% in e33 and 0.3% in C33.", "In 12 nitride alloys, the standard deviation between two or three quasi-random arrangements was 0 to 8% in e33, 1 to 12% in d33f and 0 to 5% in ε33."], "phases": {"wurtzite": {"static_permittivity_33": {"r²SCAN+rVV10": 9.68, "r²SCAN": 9.69, "PBEsol": 10.4, "LDA": 10.11}, "static_permittivity_11": {"r²SCAN+rVV10": 8.46, "r²SCAN": 8.51, "PBEsol": 8.89, "LDA": 8.65}, "optical_permittivity_33": {"r²SCAN+rVV10": 4.43, "r²SCAN": 4.42, "PBEsol": 4.83, "LDA": 4.72}, "optical_permittivity_11": {"r²SCAN+rVV10": 4.29, "r²SCAN": 4.28, "PBEsol": 4.65, "LDA": 4.55}, "e33_C_per_m2": {"r²SCAN+rVV10": 1.89, "r²SCAN": 1.84, "PBEsol": 2.0, "LDA": 2.07}, "e31_C_per_m2": {"r²SCAN+rVV10": -0.46, "r²SCAN": -0.43, "PBEsol": -0.52, "LDA": -0.55}, "e15_C_per_m2": {"r²SCAN+rVV10": -0.11, "r²SCAN": -0.09, "PBEsol": -0.16, "LDA": -0.19}, "d33f_pm_per_V": {"r²SCAN+rVV10": 5.69, "r²SCAN": 5.51, "PBEsol": 6.59, "LDA": 6.52}, "e31f_C_per_m2": {"r²SCAN+rVV10": -1.07, "r²SCAN": -1.02, "PBEsol": -1.23, "LDA": -1.28}, "thickness_coupling_kt2_percent": {"r²SCAN+rVV10": 11.1, "r²SCAN": 10.6, "PBEsol": 12.5, "LDA": 13.1}, "C33_GPa": {"r²SCAN+rVV10": 333, "r²SCAN": 333, "PBEsol": 304, "LDA": 317}, "C11_GPa": {"r²SCAN+rVV10": 375, "r²SCAN": 373, "PBEsol": 349, "LDA": 367}, "C12_GPa": {"r²SCAN+rVV10": 113, "r²SCAN": 110, "PBEsol": 110, "LDA": 117}, "C13_GPa": {"r²SCAN+rVV10": 108, "r²SCAN": 105, "PBEsol": 107, "LDA": 113}, "C44_GPa": {"r²SCAN+rVV10": 131, "r²SCAN": 131, "PBEsol": 120, "LDA": 125}, "sound_speed_along_c_km_per_s": {"r²SCAN+rVV10": 10.81, "r²SCAN": 10.81, "PBEsol": 10.45, "LDA": 10.58}, "gap_eV": {"r²SCAN+rVV10": 4.51, "r²SCAN": 4.52, "PBEsol": 3.75, "LDA": 4.04, "HSE06": 5.25}, "lattice_constants_A": {"r²SCAN+rVV10": [3.144, 4.881], "r²SCAN": [3.148, 4.889], "PBEsol": [3.153, 4.886], "LDA": [3.128, 4.848]}, "what_explains_them_in_r²SCAN+rVV10": {"c_over_a": 1.553, "mean_u": 0.3868, "least_and_most_buckling_of_a_column_A": [0.53, 0.7], "volume_per_cation_site_A3": 20.89, "density_g_per_cm3": 3.204, "by_element": {"Al": {"coordination": 4.0, "bond_A": 1.905, "bader_charge_e": 2.5, "born_charge_11_33_e": [2.54, 2.72], "shift_against_N_pm_per_MV_per_cm": 0.22, "shift_against_N_pm_per_percent_of_strain": 1.11}, "B": {"coordination": 3.9, "bond_A": 1.68, "bader_charge_e": 2.17, "born_charge_11_33_e": [2.44, 2.29], "shift_against_N_pm_per_MV_per_cm": 0.19, "shift_against_N_pm_per_percent_of_strain": 0.08}, "N": {"coordination": 3.9, "bond_A": 1.888, "bader_charge_e": -2.48, "born_charge_11_33_e": [-2.53, -2.7]}}, "mean_stress_in_the_plane_GPa": 9.1, "effective_polar_frequency_11_33_per_cm": [633, 602], "ions'_part_of_the_permittivity_33": {"linear": 5.25, "between fields of ±1 MV/cm": 5.25}, "with_the_ions_clamped": {"e33_C_per_m2": -0.33, "C33_GPa": 445}, "ions'_part_of_e33_C_per_m2": {"linear": 2.23, "between strains of ±0.5%": 2.23}}, "second_code": {"method": "VASP 6.6.1, in r²SCAN+rVV10 at 600 eV on a shifted 2×2×2 k-mesh, from its own forces, stresses and Berry phases at our DFT code's structure, with the ions free only along our DFT code's patterns of shifts", "ions'_part_of_the_permittivity_33": {"our DFT code": 5.25, "VASP": 5.16}, "e33_C_per_m2": {"our DFT code": 1.89, "VASP": 1.91}, "C33_GPa": {"our DFT code": 333, "VASP": 333}}}}, "changes": {"from": "AlN with B on 4.17% of the cation sites, as a (0001) film at 0% biaxial strain", "the wurtzite phase's static permittivity along c": {"r²SCAN+rVV10": 0.36, "r²SCAN": 0.34, "PBEsol": 0.46, "LDA": 0.44, "methods_agree_on_the_sign": "yes"}, "the wurtzite phase's e33, in C/m²": {"r²SCAN+rVV10": 0.42, "r²SCAN": 0.42, "PBEsol": 0.44, "LDA": 0.45, "methods_agree_on_the_sign": "yes"}, "the wurtzite phase's d33 with its plane clamped, in pm/V": {"r²SCAN+rVV10": 1.95, "r²SCAN": 1.88, "PBEsol": 2.29, "LDA": 2.25, "methods_agree_on_the_sign": "yes"}, "the wurtzite phase's thickness coupling kt², in %": {"r²SCAN+rVV10": 4.9, "r²SCAN": 4.7, "PBEsol": 5.4, "LDA": 5.6, "methods_agree_on_the_sign": "yes"}, "the wurtzite phase's C33, in GPa": {"r²SCAN+rVV10": -59, "r²SCAN": -59, "PBEsol": -58, "LDA": -62, "methods_agree_on_the_sign": "yes"}}, "r²SCAN+rVV10_structure_of_the_wurtzite_phase": {"cell_A": [[9.432, 0.0, 0.0], [0.0, 10.891, 0.0], [0.0, 0.0, 9.763]], "fractional_positions": {"Al": "0.0005 0.9984 0.0000; 0.1681 0.2481 0.0000; 0.9984 0.1661 0.2494; 0.1675 0.4147 0.2503; 0.0032 0.0010 0.4997; 0.1678 0.2440 0.5001; 0.9993 0.1665 0.7508; 0.1667 0.4158 0.7500; 0.0003 0.5003 0.0002; 0.1672 0.7518 0.9998; 0.9970 0.6662 0.2501; 0.1714 0.9184 0.2545; 0.0019 0.5004 0.5002; 0.1712 0.7532 0.5000; 0.9993 0.6676 0.7497; 0.1681 0.9176 0.7435; 0.3343 0.9988 0.9981; 0.4994 0.2498 0.9999; 0.3350 0.1609 0.2539; 0.5003 0.4207 0.2504; 0.4989 0.2454 0.5002; 0.3338 0.1648 0.7442; 0.5014 0.4172 0.7497; 0.3335 0.5000 0.9998; 0.5042 0.7493 0.0039; 0.3374 0.6653 0.2497; 0.4998 0.9159 0.2545; 0.3332 0.4988 0.5008; 0.4969 0.7527 0.4940; 0.3348 0.6670 0.7502; 0.4990 0.9159 0.7431; 0.6653 0.9992 0.9994; 0.8325 0.2514 0.0003; 0.6664 0.1676 0.2500; 0.8321 0.4227 0.2505; 0.6626 0.0017 0.5004; 0.8333 0.2514 0.5000; 0.6668 0.1668 0.7505; 0.8319 0.4185 0.7496; 0.6661 0.5052 0.0048; 0.8286 0.7476 0.0044; 0.8287 0.9131 0.2503; 0.6650 0.5020 0.4936; 0.8320 0.7497 0.4940; 0.6662 0.6670 0.7480; 0.8328 0.9153 0.7493", "B": "0.3339 0.0001 0.5067; 0.6657 0.6680 0.2576", "N": "0.9994 0.9963 0.1956; 0.1688 0.2467 0.1952; 0.9988 0.1667 0.4430; 0.1682 0.4128 0.4445; 0.9990 0.0000 0.6933; 0.1662 0.2489 0.6936; 0.9992 0.1662 0.9454; 0.1668 0.4156 0.9443; 0.0016 0.5000 0.1941; 0.1674 0.7516 0.1951; 0.0028 0.6689 0.4435; 0.1849 0.9260 0.4507; 0.0004 0.5004 0.6944; 0.1674 0.7496 0.6937; 0.9988 0.6681 0.9456; 0.1680 0.9177 0.9387; 0.3359 0.9971 0.1896; 0.4992 0.2515 0.1951; 0.3338 0.1471 0.4505; 0.4981 0.4137 0.4436; 0.3339 0.9996 0.6732; 0.5005 0.2502 0.6936; 0.3342 0.1647 0.9395; 0.5020 0.4175 0.9453; 0.3326 0.4997 0.1932; 0.5179 0.7430 0.2017; 0.3330 0.6651 0.4427; 0.4822 0.9261 0.4499; 0.3335 0.4998 0.6950; 0.5009 0.7490 0.6881; 0.3352 0.6678 0.9458; 0.4992 0.9151 0.9395; 0.6648 0.0001 0.1946; 0.8318 0.2537 0.1942; 0.6674 0.1672 0.4436; 0.8338 0.4187 0.4437; 0.6669 0.0002 0.6937; 0.8332 0.2511 0.6945; 0.6666 0.1664 0.9445; 0.8312 0.4189 0.9452; 0.6657 0.5194 0.2016; 0.8149 0.7405 0.2009; 0.6643 0.6693 0.4236; 0.8325 0.9175 0.4436; 0.6661 0.5018 0.6886; 0.8320 0.7491 0.6890; 0.6660 0.6672 0.9396; 0.8328 0.9145 0.9453"}}, "run_times": ["one phase's search with PET-MAD, and its r²SCAN+rVV10 relaxations in our DFT code (96 atoms): 122 s on 4 vCPUs (AMD EPYC).", "one phase's search with PET-MAD, and its r²SCAN+rVV10 relaxations in our DFT code (96 atoms): 98 s on 8 vCPUs (AMD EPYC).", "one phase's r²SCAN+rVV10 relaxations in our DFT code as a clamped film, with starts and steps from PET-MAD (96 atoms): 118 s on 4 vCPUs (AMD EPYC).", "r²SCAN+rVV10 relaxations and responses to fields and strains, for 1 phase, in our DFT code (96 atoms): 751 s on 8 vCPUs (AMD EPYC).", "the phases relaxed again in r²SCAN, in our DFT code, with steps from PET-MAD (96 atoms): 64 s on 4 vCPUs (AMD EPYC).", "r²SCAN relaxations and responses to fields and strains, for 1 phase, in our DFT code (96 atoms): 496 s on 8 vCPUs (AMD EPYC).", "the phases relaxed again in PBEsol, in our DFT code, with steps from PET-MAD (96 atoms): 52 s on 4 vCPUs (AMD EPYC).", "PBEsol relaxations and responses to fields and strains, for 1 phase, in our DFT code (96 atoms): 341 s on 8 vCPUs (AMD EPYC).", "the phases relaxed again in LDA, in our DFT code, with steps from PET-MAD (96 atoms): 48 s on 4 vCPUs (AMD EPYC).", "LDA relaxations and responses to fields and strains, for 1 phase, in our DFT code (96 atoms): 308 s on 8 vCPUs (AMD EPYC).", "HSE06 single points in our DFT code, with a search for lower electronic states (96 atoms): 13 s on one H200."]}